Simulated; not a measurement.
{"formula": "CuGa3As2Te2", "space_group": "P-4m2", "property": "point defect", "of": {"defect": "O on As's site"}, "method": {"name": "r²SCAN+rVV10 supercell at one k-point, searched from several starting structures in PBEsol, corrected for its size, and set against HSE06's band edges", "program": "VASP 6.6.1, with our DFT code for the band edges and the permittivity, and pydefect 0.10.1 for the correction", "known_error": "Twenty donors' levels were 0.15 eV from measured ones on average, but the seven deeper than 0.1 eV were 0.4 off and the worst 1.4; formation energies were 0.5 eV off for Schottky and Frenkel pairs, nearly all in halides, and a like calculation of neutral oxygen vacancies was 0.8 eV off."}, "notes": ["O₂ is taken as no richer than at 1000 K and 1 bar, and all else is at 0 K.", "Only the nearest neighbours are listed, so longer bonds may be left out.", "The remaining notes are on the crystal's structure and ground state.", "r²SCAN+rVV10 puts Cu's and Ag's filled d levels too high, so such a compound's gap is typically 0.6 to 1.1 eV too narrow, and can close.", "With spin–orbit coupling a gap in r²SCAN+rVV10 is usually too narrow, so it needn't be nearer the real one than the gap without."], "caution": "Some of these results are doubtful; see the notes after them.", "values": {"host_band_gap_eV": 0.93, "stable_charges": [1, -1], "transition_levels": [{"charges": "+1/-1", "above_valence_band_eV": 0.26, "below_conduction_band_eV": 0.67}], "formation_energy_with_fermi_level_at_valence_band_top_eV": {"+1": 2.19, "-1": 2.71}, "formation_energy_with_fermi_level_in_mid_gap_eV": 2.25, "growth_for_these_energies": {"favours_the_defect": "most", "chemical_potentials_from_elements_at_0_K_eV": {"O": -3.31, "As": -0.48}, "in_equilibrium_with": ["the phases into which the crystal would decompose, in its place", "solid GaAs from the Materials Project", "solid CuGaTe₂ from the Materials Project", "solid Cu₃Ga from the Materials Project", "solid Ga₂O₃ from the Materials Project", "solid GaTe from the Materials Project"]}}, "structure": {"cell": {"a": 4.098, "c": 11.733}, "sites": [["Cu", "1a", 0, 0, 0], ["Ga", "1d", 0, 0, 0.5], ["Ga", "2f", 0.5, 0.5, 0.2653], ["As", "2g", 0, 0.5, 0.3822], ["Te", "2g", 0, 0.5, 0.8742]], "relaxed_in": "r²SCAN+rVV10", "starting_structure": "a calculated one, made by putting other elements into a structure from the Materials Project or the Crystallography Open Database and relaxing it with the learned potential PET-OMat"}, "ground_state": {"method": "r²SCAN+rVV10", "program": "our DFT code", "energy_above_hull_meV_per_atom": 16, "magnetic_order": "none"}, "notes_on_the_results": {"notes": ["Charges from +1 to −1 were calculated, in a supercell of 64 atoms whose images lie 11.6 Å apart. There, at one mean-value k-point, away from Γ, VASP relaxed 13 defect structures with PBEsol, and then, with r²SCAN+rVV10, the best at each charge that the defect held. A relaxation stops, often at its first step in the second functional, once it is predicted to gain under 4 meV more in the first or 8 meV in the second, and that gain is counted. One that runs out of steps may have up to 50 meV left. The size correction (after Kumagai and Oba) uses a static permittivity of 12.3 to 12.5 by axis, from our DFT code's perturbation theory with r²SCAN. That functional gives this crystal a direct gap of only 0.42 eV, so the permittivity is a rough one, from a coarse k-mesh that avoids the points of high symmetry.", "Aligned by the mean electrostatic potential, HSE06's valence-band top lies 0.34 eV below r²SCAN+rVV10's, and its conduction-band bottom 0.20 eV above r²SCAN+rVV10's, whose gap is 0.40 eV with the supercell's settings. These values leave out spin–orbit coupling, which narrows the ground state's gap by 0.12 eV. Unless it is said below, a deep level stays put while those edges move, so its depth changes by that edge's shift.", "The level (+1/−1) takes more than one electron at once (negative U), and there the charge 0 lies 0.22 eV higher by a hydrogen-like estimate.", "At a charge of +1, it has 3 Ga at 1.99 to 2.03 Å, where As had 4 Ga at 2.47 Å (of which 1 Ga is now 3.58 Å away), and lies 0.5 Å off the site. At a charge of −1, it has 3 Ga at 1.93 to 2.06 Å, where As had 4 Ga at 2.47 Å (of which 1 Ga is now 3.13 Å away), and lies 0.8 Å off the site, and one Ga atom has moved 1.1 Å towards the defect's site.", "These energies put the crystal 16 meV per atom above its competing phases of other formulas, which is within the functional's error, so it is taken as level with them, which narrows the chemical potentials' range or fixes them."]}, "run_times": {"this_property": ["Our DFT code, r²SCAN single point, 2 runs (8 atoms): 11 s (50 k-points) and 14 s (196 k-points) on 4 vCPUs (AMD EPYC).", "Our DFT code, r²SCAN single point with band energies, 3 runs (8 atoms): from 11 s (147 k-points, bands at 4 k-points) to 30 s (128 k-points, bands at 85 k-points) on 4 vCPUs (AMD EPYC), summing to 54 s.", "Our DFT code, HSE06 single point with band energies (8 atoms, 147 k-points, bands at 3 k-points): 2.0 min on 16 vCPUs (AMD EPYC).", "Our DFT code, HSE06 single point (8 atoms, 147 k-points): 60 s on 16 vCPUs (AMD EPYC).", "Our DFT code, r²SCAN DFPT permittivity and Born charges with their ground state (8 atoms, 50 k-points): 6.3 min on 4 vCPUs (AMD EPYC).", "Our DFT code, r²SCAN DFPT Γ-point phonons with their ground state (8 atoms, 50 k-points): 22 min on 4 vCPUs (AMD EPYC).", "pydefect, finite-size charge corrections, 11 runs: 2 to 3 s each on 4 vCPUs (AMD EPYC), summing to 23 s.", "Its runs, timed or not, include those on the perfect crystal, and any on an element, but not those behind its hull of competing phases."]}}